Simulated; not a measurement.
{"step": "[CH3][N]1[SiH]2[N]([CH3])[C]12[CH3]* → cyclo[C(CH3)N(CH3)SiHN(CH3)]*", "face": "NiSi(010)", "about": "Part of a network of reactions for the thermal atomic layer deposition of NiSi on itself. The slab was cut from the crystal at rev-vdW-DF2's lattice (a = 5.156, b = 3.364, c = 5.600 Å), and is 6.7 Å thick, with its lowest 40% of atoms held and Ni and Si outermost. In rev-vdW-DF2 its surface energy is 16% above that of the lowest face that was tried, (111), at chemical potentials midway between those of the film's equilibria with its two neighbouring solids. In rev-vdW-DF2's tests of this slab with Cl, CO and an adatom, a finer k-mesh than the energies' moved an energy of adsorption by up to 0.01 eV (0.9%), a wider cell (where the site was the same) by 0.05 eV (3.9%), and more held layers by 0.03 eV (2.3%), where the percentages are of those energies' mean size. Large adsorbates in the wide cell also shift the top atoms sideways, by up to 0.5 Å, which those tests don't cover. ", "method": "Plane-wave PAW DFT in our DFT code. rev-vdW-DF2 made the structures and vibrations, from starts that learned potentials proposed, and r²SCAN+rVV10, optB88-vdW and RPBE are single points on those structures. optB88-vdW is close kin to rev-vdW-DF2, so their agreement shows little, and RPBE has no dispersion, so it binds large fragments too weakly. A star marks what is adsorbed. Each fragment is alone in its cell on a clean face, where a film that grows is crowded and rough. Energies are electronic, with no zero-point energy unless they say so. The slab is Ni40Si40, with its lowest 32 atoms held, in a cell of 1.16 nm² by 25 Å, with a dipole correction. Its k-mesh is 2×2 shifted for structures and 3×3 shifted for energies, which are extrapolated from a Gaussian smearing of 0.2 eV. Each energy had a search for lower electronic states. rev-vdW-DF2's also tested for a magnet, and the other methods have spin only where it found one. Wavenumbers are with the slab held still, so by the reduced mass the stretch of a bond to one of its atoms is too low, by up to about half where that atom is much the lighter. Reactants and products are each at their lowest found, and apart, from runs that aren't among those timed here. For a metal complex that any cycle doses, a whole silane, H2, O2, O3 and N2O, that is only among the forms in which it lands from the gas. Free molecules and solids were relaxed in rev-vdW-DF2 too, in cells and meshes of their own, and each method has one cutoff for them and the slab. Atoms count as bonded within 1.22 times the sum of their covalent radii plus 0.1 Å, and hollows of different stacking aren't told apart.", "search": "The learned potential PET-MAD began 18 scans and 40 guesses with the bonds half made, and refined the lowest, which it also tried at 24 other places. Another learned potential climbed from 32 copies of the lowest tops. DFT tried 1 of the lowest paths, and a lower one may exist. Moves between sites and conformers are taken to be faster than the step. One calculator jumped between all these structures, which is the likely cause of any warning on its trajectory's energy.", "known_errors": ["Against 15 barriers of small molecules on Ru, Rh, Ir and NiAl, derived from measurements (three are those of functionals that match molecular beams, one of them RPBE), the mean absolute error was 0.41 eV (46% of the mean size) in rev-vdW-DF2, 0.50 (55%) in r²SCAN+rVV10, 0.35 (39%) in optB88-vdW and 0.16 (18%) in RPBE. On average rev-vdW-DF2 put the 7 from the gas 0.56 eV (77%) too low, the 5 splittings on the surface 0.29 eV (31%) too low and the 3 recombinations 0.28 eV (22%) too high. In rev-vdW-DF2, 29 differences between them of over 0.2 eV (0.87 on average) were 58% off, and 86% had the right sign. So rev-vdW-DF2 missed our pass mark (0.2 eV and 25%, with differences under 50% off and 85% right in sign). RPBE met it. Trends between faces are barely tested. No measured case had a halogen, a precursor or a large ligand, or was on Mo or a silicide.", "A random 162 steps were searched again on PET-MAD alone, about three times as hard and from another seed. In rev-vdW-DF2 its top was over 0.1 eV lower (about 14% of a typical barrier) in 24, and that much higher in 11. Only 10 of the lower ones were converged saddles that lead to the products, and those were at most 0.5 eV lower.", "As a test of the program alone, VASP made r²SCAN+rVV10 single points on the same structures for 1099 steps of smaller fragments without spin. Its barriers differed from our DFT code's by a mean 0.004 eV (0.6% of their mean size), and by at most 0.03."], "top_above_the_reactants_eV": {"rev-vdW-DF2": -0.02, "r²SCAN+rVV10": -0.05, "optB88-vdW": 0.01, "RPBE": -0.01, "range": "0.06 eV, of values near zero (0.06 eV without RPBE)"}, "top_above_the_free_molecule_eV": {"rev-vdW-DF2": -3.28, "r²SCAN+rVV10": -3.84, "optB88-vdW": -3.2, "RPBE": -1.54, "range": "2.30 eV, 78% of their mean size (0.64 eV without RPBE)", "signs": "agree"}, "reaction_energy_eV": {"rev-vdW-DF2": -0.13, "r²SCAN+rVV10": -0.14, "optB88-vdW": -0.09, "RPBE": 0.01, "range": "0.15 eV, of values near zero (0.05 eV without RPBE)", "signs": "too near zero to tell"}, "rates": {"about": "By transition-state theory, at kT/h over the highest in free energy of the top and the two sides, with no tunnelling, diffusion or count of equivalent paths. Where two fragments meet, a constant is per site, and is to be multiplied by both coverages. The adsorbate's atoms vibrate harmonically on a rigid slab, with imaginary modes and those under 50 cm⁻¹ raised to that, which understates the entropy of what is loosely bound.", "°C": [200, 300, 400], "forward": {"rev-vdW-DF2_zero_point_change_to_the_top_eV": -0.01, "rev-vdW-DF2_prefactor_over_the_top_at_300_°C_per_s": "4.8e+12", "log10_rate_constant_per_s": {"rev-vdW-DF2": [13.0, 13.0, 12.9], "r²SCAN+rVV10": [13.0, 13.1, 13.1], "optB88-vdW": [12.7, 12.7, 12.8], "RPBE": [12.4, 12.5, 12.6], "range": [0.6, 0.6, 0.5], "range_without_RPBE": [0.3, 0.4, 0.3]}}, "backward": {"rev-vdW-DF2_zero_point_change_to_the_top_eV": -0.03, "rev-vdW-DF2_prefactor_over_the_top_at_300_°C_per_s": "1.1e+13", "log10_rate_constant_per_s": {"rev-vdW-DF2": [12.1, 12.3, 12.4], "r²SCAN+rVV10": [12.3, 12.5], "optB88-vdW": [12.3, 12.4, 12.6], "RPBE": [13.0, 13.1, 13.1], "range_without_RPBE": [0.3, 0.1, 0.2]}}, "from_the_gas": {"about": "Of an ideal gas that is trapped at every collision, and then either leaves or takes this step, on 15 sites a nm².", "collisions_per_site_and_s_at_10_Pa": [7600.0, 6900.0, 6300.0], "log10_chance_per_collision": {"rev-vdW-DF2": [0.0, 0.0, 0.0], "r²SCAN+rVV10": [0.0, 0.0, 0.0], "optB88-vdW": [0.0, 0.0, 0.0], "RPBE": [0.0, 0.0, 0.0], "range": [0.0, 0.0, 0.0], "range_without_RPBE": [0.0, 0.0, 0.0]}}}, "in_rev-vdW-DF2": {"apart": {"[CH3][N]1[SiH]2[N]([CH3])[C]12[CH3]*": "Si to 1 Ni; N to 1 Si; C to 1 Si", "cyclo[C(CH3)N(CH3)SiHN(CH3)]*": "C to 1 Ni and 1 Si; N to 1 Si (×2); Si to 2 Ni and 1 Si"}, "along_the_path": {"before": {"eV_against_the_top_on_the_structures_mesh": -0.11, "parting_Si6–C13_Å": 2.55, "bonded": "N to 1 Ni; Si to 2 Ni and 1 Si; N to 1 Si; C to 1 Si"}, "top": {"eV_against_the_top_on_the_structures_mesh": 0.0, "parting_Si6–C13_Å": 2.72, "bonded": "N to 1 Ni; Si to 2 Ni and 1 Si; N to 1 Si; C to 1 Si"}, "after": {"eV_against_the_top_on_the_structures_mesh": -0.09, "parting_Si6–C13_Å": 2.94, "bonded": "N to 1 Ni; Si to 2 Ni and 1 Si; N to 1 Si; C to 1 Si"}}, "at_the_top": {"bonds_to_the_slab_Å": {"N5–Ni(s)": [2.07], "Si6–Si(s)": [2.37], "Si6–Ni(s)": [2.4, 2.46], "N8–Si(s)": [1.8], "C13–Si(s)": [1.99]}, "own_bonds_Å": {"C1–N5": 1.47, "N5–Si6": 1.83, "Si6–H7": 1.51, "N8–C9": 1.48, "N5–C13": 1.5, "N8–C13": 1.48, "C13–C14": 1.52}, "bader_charge_e": -1.0, "bader_charges_e": {"C1": 0.32, "N5": -1.32, "Si6": 1.54, "N8": -1.39, "C9": 0.3, "C13": 0.03, "C14": 0.02}, "work_function_eV": {"clean": 5.01, "with_it": 4.06}, "d_band_centre_of_the_bonded_atoms_when_clean_eV": -1.77, "largest_move_of_a_slab_atom_Å": 0.33, "wavenumbers_cm-1": "149i 104 121 141 164 215 220 229 245 260 282 302 324 345 351 406 463 481 604 688 749 814 850 1004 1034 1075 1079 1093 1108 1113 1159 1193 1352 1390 1395 1416 1421 1430 1434 1444 1448 2040 2903 2908 2929 2962 2975 2983 2998 3012 3015", "structure_Å": "C1 0.00 0.00 2.96; H2 -0.29 -1.03 2.68; H3 -0.91 0.61 2.95; H4 0.42 0.00 3.98; N5 0.95 0.56 1.99; Si6 1.11 2.34 1.61; H7 0.55 2.95 2.88; N8 3.15 1.08 1.57; C9 3.91 1.57 2.73; H10 4.32 2.56 2.48; H11 3.26 1.68 3.61; H12 4.76 0.91 2.98; C13 2.29 -0.10 1.78; C14 2.74 -1.03 2.89; H15 2.78 -0.54 3.88; H16 2.06 -1.89 2.96; H17 3.74 -1.41 2.65; Ni(s) 0.14 0.66 0.09; Si(s) 1.88 4.00 0.11; Ni(s) -0.38 3.11 -0.11; Si(s) 3.93 1.41 -0.02; Si(s) 1.84 -0.97 0.04"}}, "notes": ["Past the top further bonds part, to give SiHN(C(CH3)(NCH3))(CH3)*, so the path doesn't end at the equation's products, and any backward rate follows only from detailed balance.", "In r²SCAN+rVV10 the top lies below the reactants or the products, so the barrier is only the rise to the higher of those."], "doubts": ["Some of these results are doubtful; see the notes after them."], "notes_on_the_results": {"doubts": ["[CH3][N]1[SiH]2[N]([CH3])[C]12[CH3]* has a pose 0.10 eV lower in rev-vdW-DF2 that counts as broken, though its Si–C distance is only 2.55 Å, so its energy depends on where a bond is taken to end.", "On PET-MAD the molecule broke as it landed in 22 of 112 tries, so it probably also has a faster way to split than this one."]}, "run_times": ["a search for a fragment's poses with the learned potential PET-MAD (97 atoms): 1,475 s on 16 vCPUs (Intel Xeon).", "a search for a step's saddles with the learned potential PET-MAD (97 atoms): 2,687 s on 16 vCPUs (Intel Xeon).", "rev-vdW-DF2 search for a saddle and its ends in our DFT code, with the learned potential PET-MAD choosing the steps, 3 runs (97 atoms): 276 to 1,676 s each on 16 vCPUs (AMD EPYC, Intel Xeon).", "rev-vdW-DF2 relaxation of a slab in our DFT code (80 atoms): 40 s on 16 vCPUs (Intel Xeon).", "rev-vdW-DF2 single point on a slab in our DFT code, with a search for lower electronic states, 3 runs (80 to 97 atoms): 38 to 545 s each on 16 vCPUs (AMD EPYC, Intel Xeon).", "r²SCAN+rVV10 single point on a slab in our DFT code, with a search for lower electronic states, 2 runs (80 to 97 atoms): 247 to 477 s each on 16 vCPUs (Intel Xeon).", "optB88-vdW single point on a slab in our DFT code, with a search for lower electronic states, 2 runs (80 to 97 atoms): 35 to 71 s each on 16 vCPUs (AMD EPYC, Intel Xeon).", "RPBE single point on a slab in our DFT code, with a search for lower electronic states, 2 runs (80 to 97 atoms): 28 to 90 s each on 16 vCPUs (AMD EPYC, Intel Xeon).", "searches for saddles and their ends with a learned potential, and not DFT (97 atoms): 20 s on one shared H100.", "rev-vdW-DF2 force constants of an adsorbate by finite differences in our DFT code, 3 runs (97 atoms): 690 to 936 s each on 16 vCPUs (AMD EPYC, Intel Xeon)."]}